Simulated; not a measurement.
{"formula": "TaC", "space_group": "Fm-3m", "property": "pair of antisites", "of": {"defect": "C and Ta on each other's sites", "charge": 0}, "method": {"name": "r²SCAN supercell, relaxed in a fixed cell", "program": "dft", "known_error": "It wasn't checked against measurement; in seven tests a larger cell changed it by up to 0.34 eV, and may change it by more where the two atoms aren't neighbours or leave their sites."}, "notes": ["Two nearby atoms of unlike elements, from among C and Ta, were exchanged in a supercell of 54 atoms that repeats every 9.5 Å, and all atoms were relaxed in the fixed cell.", "The values leave out spin–orbit coupling."], "caution": "Some of these results are doubtful; see the notes after them.", "values": {"energy_to_exchange_two_nearby_atoms_eV": 16.15}, "structure": {"cell": {"a": 4.462}, "sites": [["Ta", "4a", 0, 0, 0], ["C", "4b", 0.5, 0.5, 0.5]], "relaxed_in": "r²SCAN", "starting_structure": "a measured one from the Crystallography Open Database"}, "ground_state": {"method": "r²SCAN", "program": "dft", "energy_above_hull_meV_per_atom": 0, "magnetic_order": "none"}, "notes_on_the_results": {"notes": ["The cheapest pair that stays exchanged is C–Ta (3.86 Å), whose exchange takes 16.15 eV.", "The mean distance to the atoms that were nearest to each site goes from 2.23 to 2.58 Å with Ta on C's site and from 2.23 to 2.21 Å with C on Ta's site. The distances that shorten by 0.4 Å or more, to under 3.6 Å, are 6 Ta–Ta from 3.16 to 2.73 Å, 1 C–Ta from 3.86 to 2.12 Å, 3 C–Ta from 3.16 to 2.36 Å, 3 C–C from 2.23 to 1.51 Å, 3 C–Ta from 3.86 to 3.36 Å and 3 C–C from 3.16 to 2.56 Å. Besides, 1 C and 1 Ta move by 0.8 to 1.0 Å.", "The defect shifts the Fermi level of so small a cell, so the energy can lie 0.5 eV above a lone defect's.", "A learned potential (PET-OMat) gave DFT its first guess. It also pushed the atoms around this pair to look for other minima, and the lowest that it reached in that way went back in DFT. C–Ta (2.23 Å) doesn't count, since on relaxing one of the two atoms goes back to its own site. The relaxation kept any symmetry that the pair has, which may be all that stops its atoms from going back."]}, "run_times": {"this_property": ["The learned potential PET-OMat, relaxations of a supercell with an antisite pair, 2 runs (54 atoms, 1 defect position): 18 to 57 s each on 16 vCPUs.", "r²SCAN relaxation in a fixed cell, 4 runs (54 atoms, 3×3×3 k-mesh): from 68 s (4 steps) to 2.9 min (13 steps) on 16 vCPUs, summing to 7.1 min.", "r²SCAN single point, 7 runs (54 atoms): from 62 s to 2.4 min (both of those: 3×3×3 k-mesh, spin-polarised) on 16 vCPUs, summing to 10 min.", "r²SCAN single point, 2 runs (2 atoms): 1 s (18×18×18 k-mesh) and 2 s (9×9×9 k-mesh) on 4 vCPUs.", "Together these used 5.0 vCPU-hours.", "Its runs, timed or not, include those on the perfect crystal."]}}